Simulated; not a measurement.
{"material": "amorphous Fe₄₅Co₂₈B₁₅Zr₁₂", "nominal_atomic_percent": {"B": 15.0, "Co": 28.0, "Fe": 45.0, "Zr": 12.0}, "how_its_cells_were_made": "The learned potential PET-OMat-S 1.0 cooled 4 melts of about 100 atoms (starting temperature 2900 to 3300 K) at 81 to 91 K/ps, with its pressure corrected to DFT's, to 45% of their starting temperature, and then to 300 K in a few ps. VASP, in r²SCAN at one k-point, with collinear spin from a ferromagnetic start, then relaxed each glass's atoms and volume at 0 K. So fast a quench leaves more disorder than a real glass has, and the composition may really crystallise or unmix.", "cell": "Number 2 of 4. One cell's values scatter about the glass's.", "atoms_in_the_cell": {"B": 15, "Co": 29, "Fe": 46, "Zr": 12}, "structure": {"method": "A learned potential's quench, relaxed in r²SCAN by VASP.", "cubic_cell_side_angstrom": 10.66, "positions_angstrom": {"B": [[6.17, 7.24, 2.82], [2.11, 9.68, 6.97], [3.62, 4.45, 2.3], [7.55, 4.19, 3.88], [4.42, 2.31, 9.81], [8.78, 8.39, 7.74], [3.51, 6.65, 7.61], [0.07, 4.43, 4.32], [6.56, 8.89, 2.66], [4.96, 4.79, 5.27], [3.59, 0.77, 4.4], [9.67, 7.48, 8.95], [8.28, 1.51, 9.19], [8.72, 4.83, 6.8], [5.14, 3.89, 9.11]], "Co": [[4.57, 4.73, 7.23], [8.16, 1.22, 0.62], [1.29, 6.77, 1.47], [9.77, 10.11, 3.9], [3.09, 7.64, 0.13], [8.93, 3.46, 10.24], [3.34, 2.69, 3.24], [10.3, 6.17, 3.05], [0.45, 4.53, 0.29], [8.89, 1.4, 2.9], [5.27, 1.3, 3.19], [8.19, 7.76, 3.57], [5.91, 8.29, 4.73], [7.05, 7.67, 0.93], [5.37, 1.7, 0.98], [0.12, 4.33, 6.4], [7.27, 10.36, 3.76], [10.3, 2.6, 1.28], [8.83, 0.92, 5.47], [4.91, 8.13, 7.4], [2.86, 0.62, 2.43], [7.12, 1.9, 7.22], [2.44, 8.98, 1.83], [3.78, 9.25, 5.63], [7.69, 5.62, 2.4], [5.62, 8.9, 9.74], [4.16, 6.61, 5.69], [2.89, 5.35, 0.65], [10.66, 8.41, 2.47]], "Fe": [[9.29, 5.32, 8.8], [0.87, 8.7, 10.44], [2.0, 7.67, 6.45], [2.45, 3.09, 6.72], [1.22, 10.54, 8.72], [3.11, 4.13, 9.12], [9.01, 0.18, 7.65], [4.59, 9.74, 3.3], [7.25, 3.16, 1.81], [6.31, 5.92, 4.3], [9.08, 3.2, 5.25], [0.24, 10.36, 6.06], [2.48, 1.83, 8.75], [2.77, 0.84, 6.28], [0.7, 3.64, 8.73], [6.83, 4.02, 5.89], [2.87, 8.54, 8.65], [8.9, 5.61, 4.82], [10.41, 1.57, 9.65], [7.54, 7.23, 9.25], [5.44, 3.93, 3.36], [4.78, 2.26, 7.75], [4.82, 3.9, 0.52], [2.94, 4.5, 4.74], [4.54, 2.61, 5.35], [0.21, 8.71, 7.71], [8.34, 9.19, 5.75], [9.97, 6.66, 6.89], [6.31, 0.53, 9.23], [4.05, 10.49, 8.03], [9.41, 3.9, 2.86], [6.38, 10.32, 1.13], [10.25, 7.96, 4.93], [6.99, 4.56, 8.29], [1.13, 6.13, 4.87], [6.67, 2.75, 9.87], [4.88, 8.34, 1.35], [9.01, 2.99, 7.81], [5.31, 5.78, 1.69], [7.18, 5.08, 0.07], [6.9, 9.31, 7.79], [2.12, 5.33, 6.97], [1.43, 4.56, 2.63], [8.58, 9.5, 1.9], [0.36, 1.8, 7.1], [7.11, 2.16, 4.25]], "Zr": [[3.46, 6.83, 3.24], [2.32, 2.65, 0.73], [5.77, 0.15, 5.83], [7.05, 6.74, 6.65], [0.93, 2.07, 4.2], [4.96, 6.33, 9.57], [8.79, 9.64, 9.94], [1.27, 6.42, 9.16], [1.81, 9.55, 4.18], [3.58, 10.52, 10.65], [0.42, 0.18, 1.43], [9.46, 6.67, 0.63]]}}, "density": {"method": "The volume that VASP's r²SCAN gave after the learned potential's quench.", "known_error": "Against 31 measured amorphous metals it was 3% high on average, and its root-mean-square error in a change was 9%.", "g_per_cm3": 7.59}}